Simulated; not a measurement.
{"formula": "Ni8Ga2P", "space_group": "Immm", "property": "optical response and colour of a metal", "method": {"name": "r²SCAN", "program": "dft", "known_error": "In our tests on 21 metals, its reflectance near 633 nm missed the measured one by 4 percentage points in the median, but by 19 to 28 in copper, TiN and AuAl₂, and in an earlier test by 38 in VN."}, "notes": ["The spectrum is that of independent particles, without local fields or spin–orbit coupling. The free electrons' damping isn't calculated, but taken as 0.1 eV. The transitions between bands are smeared by 0.1 eV, and their lifetimes, which would smooth peaks and dips, are left out.", "A reflectance is a flat surface's at normal incidence, and the colour is that of its mirror reflection in daylight. They and ε are means over polarisations. The film is free-standing and has that mean ε, and the sunlight is AM1.5G. The sphere is far smaller than the wavelength, and a value for a range is a mean over photon energy.", "The lowest plasmon is taken as the first energy at which ε₁ rises through zero with an ε₂ under 2, or under 5 if that zero is sharp. The strongest peak of energy loss can lie far higher. Over 8 eV ε₁ often grazes zero, so the plasmon can be many eV wide, and another zero could have counted. Its energy hasn't been tested against measurement."], "structure": {"cell": {"a": 4.01, "b": 5.108, "c": 12.089}, "sites": [["Ni", "4g", 0, 0.2476, 0], ["Ni", "4i", 0, 0, 0.1825], ["Ni", "8l", 0, 0.244, 0.361], ["Ga", "4j", 0.5, 0, 0.3171], ["P", "2b", 0, 0.5, 0.5]], "relaxed_in": "r²SCAN", "starting_structure": "a calculated one from the Alexandria database"}, "values": {"unscreened_plasma_energy_of_free_electrons_eV": 3.75, "least_unscreened_plasma_energy_over_polarisations_eV": 3.14, "polarisation_of_plasmon_and_onset": "along a", "lowest_plasmon_eV": 17.7, "interband_onset_eV": null, "reflectance_percent": {"450 nm": 50, "550 nm": 56, "633 nm": 60, "650 nm": 61}, "permittivity_at_633_nm": {"ε1": -6.4, "ε2": 16}, "interband_ε2": {"0.5 eV": 85, "0.75 eV": 53, "1 eV": 46, "1.25 eV": 37, "1.5 eV": 26, "2 eV": 16, "3 eV": 9.2, "5 eV": 7.4}, "plasmonic_quality_−ε1/ε2_at_633_nm": 0.39, "colour_CIELAB": {"L*": 80, "a*": 0, "b*": 7, "C*": 7}, "sunlight_absorbed_by_an_opaque_piece_percent": 37, "daylight_through_a_10_nm_film_percent": 29, "width_of_hyperbolic_range_eV": 0.0, "absorption_of_a_small_sphere_in_water_um2_per_um3": {"400 to 700 nm": 21, "700 to 1350 nm": 4.6}, "mean_interband_ε2_from_800_to_2500_nm": 46}, "ground_state": {"method": "r²SCAN", "program": "dft", "energy_above_hull_meV_per_atom": 79, "magnetic_order": "none"}, "notes_on_the_results": {"notes": ["The free electrons' plasma energy is 3.75 eV (4.1 along a, 3.1 along b and 3.9 along c). The plasmon is given for light polarised along a, where the crystal conducts best. That polarisation's ε₁ first rises through zero at 3.23 eV, but with an ε₂ of 8.3 that is too damped to count as a plasmon. The lowest zero that is sharp, or has little loss, is the plasmon at 17.70 eV.", "For light polarised along a, the ε₂ of the transitions between bands is already over 1 at 0.3 eV, the lowest energy that is looked at, so no onset is given. A clear window, in which it stays under 1 just above the plasmon, is looked for only where the plasmon lies under 5 eV.", "At 633 nm, depending on the polarisation, it reflects 59% along a, 65% along b and 56% along c, a contrast of 9 points.", "The absorption of a small sphere of it in water has no strong, clear peak between 0.5 and 5 eV, but rises to 55 μm² per μm³ by 5 eV. The sphere's plasmon needs ε₁ near −3.5 and a small ε₂.", "From 3.14 eV to 4.20 eV, ε₁ is negative for one polarisation and positive for another, and that is the widest of several such stretches. But to count as hyperbolic it has to be larger in size than ε₂ in both, and no such range is 0.05 eV wide. Within that stretch it comes nearest at 3.50 eV, where ε is 1.1 + 8.0i along a, 0.54 + 8.1i along b and −1.2 + 8.1i along c."]}, "run_times": {"this_property": ["r²SCAN single point with independent-particle optics (11 atoms, 480 k-points, 240-point k-mesh for the optics, 171 bands, k·p interpolation between the k-points): 2.1 min on 4 vCPUs (AMD EPYC)."]}}